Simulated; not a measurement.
{"formula": "GaTi4N2S", "space_group": "P-6m2", "property": "optical response and colour of a metal", "method": {"name": "r²SCAN", "program": "dft", "known_error": "In our tests on 21 metals, its reflectance near 633 nm missed the measured one by 4 percentage points in the median, but by 19 to 28 in copper, TiN and AuAl₂, and in an earlier test by 38 in VN."}, "notes": ["The spectrum is that of independent particles, without local fields or spin–orbit coupling. The free electrons' damping isn't calculated, but taken as 0.1 eV. The transitions between bands are smeared by 0.1 eV, and their lifetimes, which would smooth peaks and dips, are left out.", "A reflectance is a flat surface's at normal incidence, and the colour is that of its mirror reflection in daylight. They and ε are means over polarisations. The film is free-standing and has that mean ε, and the sunlight is AM1.5G. The sphere is far smaller than the wavelength, and a value for a range is a mean over photon energy.", "The lowest plasmon is taken as the first energy at which ε₁ rises through zero with an ε₂ under 2, or under 5 if that zero is sharp. The strongest peak of energy loss can lie far higher. Over 8 eV ε₁ often grazes zero, so the plasmon can be many eV wide, and another zero could have counted. Its energy hasn't been tested against measurement."], "values": {"unscreened_plasma_energy_of_free_electrons_eV": 3.78, "least_unscreened_plasma_energy_over_polarisations_eV": 2.48, "polarisation_of_plasmon_and_onset": "across c", "lowest_plasmon_eV": 16.42, "interband_onset_eV": null, "reflectance_percent": {"450 nm": 47, "550 nm": 56, "633 nm": 55, "650 nm": 55}, "permittivity_at_633_nm": {"ε1": -0.49, "ε2": 21}, "interband_ε2": {"0.5 eV": 58, "0.75 eV": 42, "1 eV": 30, "1.25 eV": 27, "1.5 eV": 23, "2 eV": 21, "3 eV": 11, "5 eV": 11}, "plasmonic_quality_−ε1/ε2_at_633_nm": 0.02, "colour_CIELAB": {"L*": 79, "a*": -3, "b*": 7, "C*": 7}, "sunlight_absorbed_by_an_opaque_piece_percent": 43, "daylight_through_a_10_nm_film_percent": 24, "width_of_hyperbolic_range_eV": 0.0, "absorption_of_a_small_sphere_in_water_um2_per_um3": {"400 to 700 nm": 17, "700 to 1350 nm": 5.5}, "mean_interband_ε2_from_800_to_2500_nm": 33}, "structure": {"cell": {"a": 3.094, "c": 12.103}, "sites": [["Ga", "1a", 0, 0, 0], ["Ti", "2g", 0, 0, 0.3598], ["Ti", "2h", "1/3", "2/3", 0.1768], ["N", "2i", "2/3", "1/3", 0.2651], ["S", "1d", "1/3", "2/3", 0.5]], "relaxed_in": "r²SCAN", "starting_structure": "a calculated one from the Open Quantum Materials Database"}, "ground_state": {"method": "r²SCAN", "program": "dft", "energy_above_hull_meV_per_atom": 48, "magnetic_order": "none"}, "notes_on_the_results": {"notes": ["The free electrons' plasma energy is 3.78 eV (4.3 across c and 2.5 along c). The plasmon is given for light polarised across c, where the crystal conducts best. That polarisation's ε₁ first rises through zero at 1.23 eV, but with an ε₂ of 27 that is too damped to count as a plasmon. The lowest zero that is sharp, or has little loss, is the plasmon at 16.42 eV.", "Up to 8 eV, the mean ε₂ of the transitions between bands has a local peak of 11 at 5.0 eV. For light polarised across c, the ε₂ of the transitions between bands is already over 1 at 0.3 eV, the lowest energy that is looked at, so no onset is given. A clear window, in which it stays under 1 just above the plasmon, is looked for only where the plasmon lies under 5 eV.", "At 633 nm, by axis, ε is −2.4 + 23i across c and 3.3 + 19i along c. Depending on the polarisation, it reflects 58% across c and 50% along c, a contrast of 8 points.", "Between 0.5 and 5 eV, a small sphere of it in water absorbs with its most prominent peak at 4.28 eV, where its cross-section for each volume is 45 μm² per μm³ and ε is 0.04 + 8.4i for the polarisation that absorbs most. The sphere's plasmon needs ε₁ near −3.5 and a small ε₂.", "From 1.82 eV to 2.53 eV, ε₁ is negative for one polarisation and positive for another, and that is the widest of several such stretches. But to count as hyperbolic it has to be larger in size than ε₂ in both, and no such range is 0.05 eV wide. Within that stretch it comes nearest at 2.08 eV, where ε is −3.6 + 21i across c and 3.6 + 20i along c."]}, "run_times": {"this_property": ["r²SCAN single point with independent-particle optics (8 atoms, 784 k-points, 93 bands, k·p interpolation between the k-points): 61 s on 4 vCPUs (AMD EPYC)."]}}